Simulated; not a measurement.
{"formula": "Cs2SrCaI6", "space_group": "Fm-3m", "property": "spin–orbit splittings at the band edges", "method": {"name": "r²SCAN with spin–orbit coupling", "program": "dft", "known_error": "In our tests on 11 semiconductors with no atom heavier than tellurium, r²SCAN's split-off energies were typically 5% under the measured ones (in Carrier and Wei, arXiv:cond-mat/0403409), while its gaps are usually too narrow, and its spin splittings have had only one test against measurement (Sakano et al., arXiv:1205.3005)."}, "notes": ["The bands, and so the gap, were made self-consistent with spin–orbit coupling, with no atom moved.", "The crystal has an inversion, which with time reversal keeps every level twofold, so no band's spins are split.", "The remaining notes are on the crystal's structure and ground state.", "The gap of a halide in r²SCAN+rVV10 is typically 25 to 35% too narrow, by our tests.", "With spin–orbit coupling a gap in r²SCAN+rVV10 is usually too narrow, so it needn't be nearer the real one than the gap without."], "structure": {"cell": {"a": 12.461}, "sites": [["Cs", "8c", 0.25, 0.25, 0.25], ["Sr", "4a", 0, 0, 0], ["Ca", "4b", 0.5, 0.5, 0.5], ["I", "24e", 0.2549, 0, 0]], "relaxed_in": "r²SCAN+rVV10", "starting_structure": "a calculated one from the Alexandria database"}, "values": {"r²SCAN_gap_without_the_coupling_eV": 4.36, "r²SCAN_gap_with_the_coupling_eV": 4.15, "valence_top_at": "Γ", "conduction_bottom_at": "Γ", "valence_spin_splitting_meV": 0, "valence_spin_splitting_coefficient_α_eV_Å": 0, "conduction_spin_splitting_meV": 0, "conduction_spin_splitting_coefficient_α_eV_Å": 0}, "ground_state": {"method": "r²SCAN+rVV10", "program": "dft", "energy_above_hull_meV_per_atom": 43, "magnetic_order": "none"}, "notes_on_the_results": {"notes": ["Without the coupling, the valence edge at Γ is a threefold level. With it, the second pair of levels there lies under 1 meV lower than the first, and the third 150 meV lower. The closest fit to one threefold level has a split-off energy of 150 meV. That doesn't count as a value, since without the coupling another level lies only 272 meV beyond it, and may be among those pairs.", "Without the coupling, the conduction edge at Γ is a threefold level. With it, the second pair of levels there lies under 1 meV higher than the first, and the third 13 meV higher. The closest fit to one threefold level has a split-off energy of 13 meV, with the reverse of the coupling's sign in p orbitals. That doesn't count as a value, since without the coupling another level lies only 71 meV beyond it, and may be among those pairs."]}, "run_times": {"this_property": ["r²SCAN single point, 2 runs (10 atoms): 6 s (5×5×5 k-mesh) and 8 s (3×3×3 k-mesh) on 4 vCPUs.", "r²SCAN single point with band energies, 2 runs (10 atoms, 3×3×3 k-mesh): 4 s (bands at 2 k-points) and 10 s (bands at 22 k-points) on 4 vCPUs (AMD EPYC).", "r²SCAN+SOC single point with band energies (10 atoms, 3×3×3 k-mesh, with a search for the band edges over many further k-points): 5 s on 16 vCPUs (AMD EPYC).", "Together these used 3.2 vCPU-minutes."]}}